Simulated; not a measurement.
{"formula": "Y2NiAuGa4", "space_group": "Amm2", "property": "relaxed structure and formation energy", "method": {"name": "r²SCAN", "program": "our DFT code", "known_error": "On alloys and other crystals with few anions or none in our tests, it missed measured formation enthalpies by 0.05 eV per atom and volumes by 1.5% on average. Its competing phases and elements may have used any of our builds. Put on one zero, their energies agreed within 0.13 meV per atom in nine of ten, but about one magnetic run in fifty ended in another state."}, "notes": ["A learned potential took the relaxation's first steps, and DFT finished it. No distortion of lower symmetry was looked for, except any that an order of spins or orbitals brings, so the crystal may be unstable against one.", "The values with spin–orbit coupling rest on a further run, with no atom moved. All the others leave it out. In our tests on six compounds, our DFT code and VASP differed by 0.01 eV per atom on average in the coupling's effect on the formation energy.", "The hull is built from a list of measured and predicted phases of these elements, in the same method. Most of those were relaxed by a learned potential and then loosely by DFT, which in a few left the potential's cell as it was.", "In our tests the cohesive energies of 22 transition metals missed by 0.4 eV per atom on average, and a compound carries its elements' errors in proportion.", "The states at the Fermi level are averaged over about 0.1 eV.", "A label such as Y1 counts that element's sites, in the structure's order.", "The formation energy is relative to hcp Y (ferromagnetic in r²SCAN, unlike the real metal; the moments lower that metal by about 40 meV per Y atom), ferromagnetic fcc Ni, fcc Au and α-Ga.", "Our list of phases has no other structure of this formula, so none was compared."], "structure": {"cell": {"a": 6.584, "b": 4.337, "c": 10.095}, "sites": [["Y", "2a", 0, 0, 0], ["Y", "2b", 0.5, 0, 0.1684], ["Ni", "2a", 0, 0, 0.2859], ["Au", "2b", 0.5, 0, 0.8786], ["Ga", "4c", 0.1879, 0, 0.7103], ["Ga", "4c", 0.2912, 0, 0.4501]], "relaxed_in": "r²SCAN", "before_relaxation": {"source": "a calculated one from the Open Quantum Materials Database", "space_group": "Amm2", "cell": {"a": 6.67, "b": 4.347, "c": 10.157}, "sites": [["Y", "2a", 0, 0, 0], ["Y", "2b", 0.5, 0, 0.1634], ["Ni", "2a", 0, 0, 0.2843], ["Au", "2b", 0.5, 0, 0.8743], ["Ga", "4c", 0.1883, 0, 0.7084], ["Ga", "4c", 0.2894, 0, 0.4473]]}}, "values": {"formation_energy_eV_per_atom": -0.696, "energy_above_hull_meV_per_atom": 49, "cohesive_energy_eV_per_atom": 4.16, "band_gap_eV": 0.0, "states_at_fermi_level_per_eV_per_atom": 0.23, "unenhanced_sommerfeld_coefficient_mJ_per_K2_per_mol_of_atoms": 0.55, "density_g_per_cm3": 8.21, "volume_Å3_per_atom": 18.02, "magnetic_order": "none", "formation_energy_with_spin_orbit_eV_per_atom": -0.708, "band_gap_with_spin_orbit_eV": 0.0, "states_at_fermi_level_with_spin_orbit_per_eV_per_atom": 0.24, "dimensions_of_bonding": 3, "is_polar": true, "nearest_neighbours_Å": {"Ga–Ga": 2.47, "Ni–Ga": 2.53, "Au–Ga": 2.67, "Y–Ni": 2.89, "Y–Au": 2.93}, "neighbours": {"Y1": "3 Ni (1 at 2.89 and 2 at 3.06 Å), 10 Ga (4 at 2.94, 2 at 3.18 and 4 at 3.28 Å), 2 Au at 3.51 Å and 2 Y at 3.71 Å", "Y2": "3 Au (1 at 2.93 and 2 at 3.03 Å), 10 Ga (4 at 3.02, 2 at 3.16 and 4 at 3.38 Å), 2 Ni at 3.50 Å and 2 Y at 3.71 Å", "Ni": "6 Ga (2 at 2.53 and 4 at 2.61 Å) and 3 Y (1 at 2.89 and 2 at 3.06 Å)", "Au": "6 Ga at 2.67 Å and 3 Y (1 at 2.93 and 2 at 3.03 Å)", "Ga1": "2 Ga at 2.47 and 2.71 Å, 2 Ni at 2.61 Å, 1 Au at 2.67 Å and 5 Y (2 at 3.02, 1 at 3.18 and 2 at 3.28 Å)", "Ga2": "1 Ni at 2.53 Å, 2 Au at 2.67 Å, 2 Ga at 2.71 and 2.75 Å and 5 Y (2 at 2.94, 1 at 3.16 and 2 at 3.38 Å) [2 more Ga at 3.32 Å]"}, "lowest_mixture_of_other_formulas": [{"formula": "YAuGa", "space_group": "Imm2", "share_of_atoms": 0.375, "formation_energy_eV_per_atom": -0.921, "structure_is_by_analogy": true}, {"formula": "YGa2", "space_group": "P6/mmm", "share_of_atoms": 0.25, "formation_energy_eV_per_atom": -0.773, "structure_is_from": "the Materials Project"}, {"formula": "Ni2Ga3", "space_group": "P-3m1", "share_of_atoms": 0.208, "formation_energy_eV_per_atom": -0.426, "structure_is_from": "the Materials Project"}, {"formula": "YNiGa2", "space_group": "Cmmm", "share_of_atoms": 0.167, "formation_energy_eV_per_atom": -0.708, "structure_is_by_analogy": true}], "energy_above_that_mixture_meV_per_atom": 49}, "notes_on_the_results": {"notes": ["The YNiGa₂ in the mixture lies 14 meV per atom below a measured form, which is in space group Cmcm (COD 1523101).", "No lower state came from starting with parallel or opposed spins."]}, "run_times": {"relaxation_and_ground_state": ["The learned potential PET-OMat, first guess at the structure, which DFT may not use (8 atoms): 11 s on 4 vCPUs (AMD EPYC).", "Our DFT code, r²SCAN single point, 8 runs (8 atoms): from 12 s (240 k-points, light settings) to 29 s (240 k-points, spin-polarised, light settings) on 4 vCPUs, summing to 2.6 min.", "Our DFT code, r²SCAN single point, 4 runs (16 atoms, spin-polarised, light settings): from 16 s (120 k-points) to 24 s (160 k-points) on 16 vCPUs (AMD EPYC), summing to 81 s.", "Our DFT code, r²SCAN relaxation, 2 runs (8 atoms): 14 s (300 k-points, 6 steps) and 19 s (600 k-points, 4 steps) on 16 vCPUs (AMD EPYC).", "Our DFT code, r²SCAN single point with band energies (8 atoms, 288 k-points, bands at 262 k-points): 15 s on 16 vCPUs (AMD EPYC).", "Our DFT code, r²SCAN single point with density of states (8 atoms, 144 k-points, 1,152-point k-mesh for the density of states): 41 s on 4 vCPUs (Intel Xeon).", "Our DFT code, r²SCAN+SOC single point with density of states (8 atoms, 144 k-points, 1,152-point k-mesh for the density of states): 30 s on 16 vCPUs (AMD EPYC).", "Together these used 56 vCPU-minutes."]}}